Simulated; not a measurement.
{"formula": "C24H24N2O2", "space_group": "P-1", "property": "spin–orbit splittings at the band edges", "method": {"name": "r²SCAN with spin–orbit coupling", "program": "dft", "known_error": "In our tests on 11 semiconductors with no atom heavier than tellurium, r²SCAN's split-off energies were typically 5% under the measured ones (in Carrier and Wei, arXiv:cond-mat/0403409), while its gaps are usually too narrow, and its spin splittings have had only one test against measurement (Sakano et al., arXiv:1205.3005)."}, "notes": ["The bands, and so the gap, were made self-consistent with spin–orbit coupling, with no atom moved.", "The crystal has an inversion, which with time reversal keeps every level twofold, so no band's spins are split.", "Coordinates of k are in the reciprocal axes of the conventional cell.", "The remaining notes are on the crystal's structure and ground state.", "In a crystal of molecules, the gap in r²SCAN+rVV10 was typically 35 to 45% narrower than by G₀W₀ in our tests."], "structure": {"cell": {"a": 5.167, "b": 9.64, "c": 9.692, "alpha": 98.15, "beta": 98.23, "gamma": 101.78}, "sites": [["C", "2i", 0.0312, 0.0777, 0.3901], ["C", "2i", 0.0783, 0.1575, 0.2715], ["C", "2i", 0.1192, 0.6495, 0.3571], ["C", "2i", 0.1225, 0.7217, 0.9087], ["C", "2i", 0.1411, 0.7324, 0.2513], ["C", "2i", 0.2176, 0.0105, 0.6067], ["C", "2i", 0.2481, 0.0876, 0.4976], ["C", "2i", 0.271, 0.5468, 0.3691], ["C", "2i", 0.3163, 0.7151, 0.1566], ["C", "2i", 0.3311, 0.8013, 0.0393], ["C", "2i", 0.4456, 0.5281, 0.2749], ["C", "2i", 0.4678, 0.6117, 0.1697], ["H", "2i", -0.0172, 0.6659, 0.4297], ["H", "2i", 0.0212, 0.8119, 0.2425], ["H", "2i", 0.0801, 0.2916, 0.0676], ["H", "2i", 0.155, 0.6137, 0.8774], ["H", "2i", 0.2545, 0.4818, 0.4513], ["H", "2i", 0.3096, 0.8166, 0.7542], ["H", "2i", 0.2917, 0.9074, 0.0724], ["H", "2i", 0.388, 0.0211, 0.6901], ["H", "2i", 0.4402, 0.1572, 0.4958], ["H", "2i", 0.3935, 0.4022, 0.9025], ["H", "2i", 0.4373, 0.5526, 0.7167], ["H", "2i", 0.4692, 0.182, 0.9897], ["O", "2i", 0.301, 0.1797, 0.2345], ["N", "2i", 0.1327, 0.7979, 0.7904]], "relaxed_in": "r²SCAN+rVV10", "starting_structure": "a measured one from the Crystallography Open Database"}, "values": {"r²SCAN_gap_without_the_coupling_eV": 3.5, "r²SCAN_gap_with_the_coupling_eV": 3.5, "valence_top_at": "zone-boundary point k = (0, 0, 0.5)", "conduction_bottom_at": "zone-boundary point k = (0.5, 0, −0.5)", "valence_spin_splitting_meV": 0, "valence_spin_splitting_coefficient_α_eV_Å": 0, "conduction_spin_splitting_meV": 0, "conduction_spin_splitting_coefficient_α_eV_Å": 0}, "ground_state": {"method": "r²SCAN+rVV10", "program": "dft", "energy_above_hull_meV_per_atom": 139, "magnetic_order": "none"}, "notes_on_the_results": {"notes": ["Without the coupling, neither edge is a threefold level that lies clear of the other bands, so no split-off energy is given.", "The remaining notes are on the crystal's structure and ground state.", "Its volume ends 5% smaller than in the measured structure from which it began. The calculation leaves out thermal and zero-point expansion."]}, "run_times": {"this_property": ["r²SCAN single point, 2 runs (52 atoms): 6 s (20 k-points) and 16 s (84 k-points) on 16 vCPUs (AMD EPYC).", "r²SCAN single point with band energies, 3 runs (52 atoms, 20 k-points): from 7 s (bands at 15 k-points) to 13 s (bands at 70 k-points) on 16 vCPUs (AMD EPYC), summing to 29 s.", "r²SCAN+SOC single point with band energies (52 atoms, 20 k-points, with a search for the band edges over many further k-points): 19 s on 16 vCPUs (AMD EPYC).", "Together these used 19 vCPU-minutes."]}}